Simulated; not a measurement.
{"formula": "BaSi7N10", "space_group": "Pc", "property": "point defect", "of": {"defect": "interstitial H"}, "method": {"name": "DD-RSH-CAM supercell at one k-point, with the atoms held where r²SCAN left them after a search in PBEsol, and corrected for its size", "program": "VASP 6.6.1, with our DFT code for the band gap and the permittivities, and pydefect 0.10.1 for the correction", "known_error": "Hydrogen's levels were 0.13 eV from measured ones on average in eight semiconductors, though in wide gaps it came out deep where a shallow state is also seen."}, "notes": ["Charges from +1 to −1 were calculated, in a supercell of 72 atoms whose images lie 9.6 Å apart. There, at one mean-value k-point, away from Γ, VASP relaxed eleven defect structures with PBEsol, and then, with r²SCAN, the best at each charge that the defect held. A relaxation stops, often at its first step in the second functional, once it is predicted to gain under 4 meV more in the first or 8 meV in the second, and that gain is counted. One that runs out of steps may have up to 50 meV left. The size correction (after Kumagai and Oba) uses a static permittivity of 10.6 to 13.8 by axis.", "Only its likeliest places were calculated, so a lower one may have been missed. Only the nearest neighbours are listed, so longer bonds may be left out.", "The remaining notes are on the crystal's structure and ground state.", "The gap in r²SCAN is typically 20 to 30% too narrow, by our tests."], "structure": {"cell": {"a": 6.873, "b": 6.718, "c": 9.626, "beta": 106.22}, "sites": [["Ba", "2a", 0.0003, 0.0947, 0.0009], ["Si", "2a", 0.1103, 0.3759, 0.3648], ["Si", "2a", 0.2932, 0.3655, 0.6798], ["Si", "2a", 0.4202, 0.0269, 0.3442], ["Si", "2a", 0.476, 0.3713, 0.9851], ["Si", "2a", 0.603, 0.0276, 0.6563], ["Si", "2a", 0.6635, 0.3814, 0.2888], ["Si", "2a", 0.8508, 0.3939, 0.5996], ["N", "2a", 0.0718, 0.3885, 0.5407], ["N", "2a", 0.2154, 0.159, 0.3417], ["N", "2a", 0.2559, 0.4156, 0.8487], ["N", "2a", 0.3913, 0.1324, 0.6963], ["N", "2a", 0.4616, 0.4629, 0.1487], ["N", "2a", 0.5137, 0.1171, 0.0003], ["N", "2a", 0.6379, 0.1307, 0.307], ["N", "2a", 0.6744, 0.4996, 0.9486], ["N", "2a", 0.8009, 0.1678, 0.6546], ["N", "2a", 0.881, 0.4223, 0.2352]], "relaxed_in": "r²SCAN", "starting_structure": "a calculated one from the Materials Project"}, "values": {"host_band_gap_eV": 6.31, "stable_charges": [1, -1], "transition_levels": [{"charges": "+1/-1", "above_valence_band_eV": 3.84, "below_conduction_band_eV": 2.47}]}, "ground_state": {"method": "r²SCAN", "program": "our DFT code", "energy_above_hull_meV_per_atom": 0, "magnetic_order": "none"}, "notes_on_the_results": {"notes": ["VASP then ran DD-RSH-CAM on three of the defect's structures and on the perfect cell, with the atoms held. Those are the states that were stable in r²SCAN or might become so, and the hybrid hasn't tested any other charge. The valence-band top is the perfect cell's highest level, moved by r²SCAN's step from its k-point to the true top, and the gap of 6.3 eV is DD-RSH-CAM's by our DFT code. DD-RSH-CAM's share of exact exchange falls from 100% at short range to 24% at long range, which is the inverse of the crystal's electronic permittivity, and is half way between at 0.3 Å.", "As the Fermi level rises through the gap, the defect's charge goes from +1 to −1. (+1/−1) lies 3.84 eV above the valence-band top and 2.47 eV below the conduction-band bottom. It takes more than one electron at once (negative U), and there the charge 0 lies 1.16 eV higher.", "Counting from the valence-band top, the study from r²SCAN's energies, in HSE06's gap of 5.3 eV, has (+1/−1) at 3.08 eV. That puts (+1/−1) 2.19 eV below HSE06's conduction-band bottom.", "At a charge of +1, it has 1 N at 1.05 Å. At a charge of −1, it has 2 Si at 1.64 to 1.73 Å."]}, "run_times": {"this_property": ["Our DFT code, r²SCAN DFPT permittivity and Born charges with their ground state (36 atoms, 24 k-points, further k-points of its own for the field's response): 26 s on 16 vCPUs (AMD EPYC).", "Our DFT code, RPA@r²SCAN dielectric matrix at one q-point with its ground state (36 atoms, 2 k-points, 1,780 empty bands, 150 eV screening cutoff): 82 s on 16 vCPUs (AMD EPYC).", "Our DFT code, DD-RSH-CAM single point (36 atoms, 12 k-points): 1.9 min on 16 vCPUs (AMD EPYC).", "Our DFT code, DD-RSH-CAM's screened stand-in single point with band energies (36 atoms, 12 k-points, bands at 1 k-point): 2.1 min on 16 vCPUs (AMD EPYC).", "Our DFT code, r²SCAN single point (36 atoms, 24 k-points): 26 s on 4 vCPUs (AMD EPYC).", "Our DFT code, HSE06 single point with band energies (36 atoms, 12 k-points, bands at 1 k-point): 98 s on 16 vCPUs (AMD EPYC).", "Our DFT code, r²SCAN single point with band energies (36 atoms, 48 k-points, bands at 4 k-points): 15 s on 16 vCPUs (AMD EPYC).", "Our DFT code, r²SCAN DFPT Γ-point phonons, permittivity and Born charges with their ground state (36 atoms, 24 k-points, further k-points of its own for the field's response): 1.8 min on 16 vCPUs (AMD EPYC).", "pydefect, finite-size charge corrections, 13 runs: 2 to 3 s each on 4 vCPUs, summing to 36 s.", "Its runs, timed or not, include those on the perfect crystal, and the semilocal search for the defect's structures."]}}